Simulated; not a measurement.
{"formula": "BaCO3", "space_group": "P2_1/m", "property": "refractive index and optical absorption", "method": {"name": "r²SCAN by independent particles, moved to HSE06's gap, without excitons, local fields, phonons or spin–orbit coupling", "program": "dft", "known_error": "In our tests on 54 crystals with direct gaps over 1.2 eV, it missed the refractive index measured below the gap by 3% on average, while Abbe numbers were about a quarter too high, and absorption near the edge was often only half the measured."}, "notes": ["Local fields, which are strong in a molecule or a molecular ion, would lower the index most along its bonds, and can halve the birefringence, though they hardly changed a carbonate's.", "The onsets share the error of HSE06's gap. In our tests on 19 crystals other than halides to which it gave over 6 eV, HSE06 missed the measured gap, mostly an edge of absorption, by 0.65 eV on average, and was usually too narrow.", "Coordinates of k are in the reciprocal axes of the conventional cell.", "The remaining notes are on the crystal's structure and ground state.", "The gap in r²SCAN is typically 20 to 30% too narrow, by our tests."], "values": {"refractive_index_at_long_wavelengths": 1.64, "electronic_permittivity": 2.67, "refractive_index_at_589_nm": 1.65, "refractive_index_at_589_nm_by_polarisation": {"at 21° from c": 1.54, "along b": 1.7, "at 40° from a": 1.71}, "birefringence_at_long_wavelengths": 0.158, "birefringence_at_589_nm": 0.166, "abbe_number": 63, "onset_of_direct_absorption_at_1_per_μm_eV": 7.23, "onset_above_band_gap_eV": 0.95, "onset_of_direct_absorption_at_10_per_μm_eV": 7.87, "direct_absorption_at_589_nm_per_μm": 0, "efficiency_of_an_ideal_solar_cell_0.5_μm_thick_by_direct_absorption_percent": 0.0}, "measured": ["Measured on BaCO3 (Pnma): refractive index 1.6 (pigment).", "Measured on BaCO3 (witherite, Pnma): refractive index 1.6 (powder, pigment, direction-averaged).", "Measured on BaCO3 (aragonite type, Pnma): refractive index 1.62 (average over the principal directions).", "Measured on BaCO3 (witherite, Pnma): size of the birefringence 0.148 (single crystal, at 589 nm).", "Measured on BaCO3 (witherite, Pnma): size of the birefringence 0.148 (at 589 nm, gamma minus alpha)."], "structure": {"cell": {"a": 4.553, "b": 5.298, "c": 6.88, "beta": 109.04}, "sites": [["Ba", "2e", 0.1045, 0.25, 0.2705], ["C", "2e", 0.499, 0.25, 0.7425], ["O", "2e", 0.784, 0.25, 0.8627], ["O", "4f", 0.36, 0.0395, 0.6779]], "relaxed_in": "r²SCAN", "starting_structure": "a calculated one from the Materials Project"}, "ground_state": {"method": "r²SCAN", "program": "dft", "energy_above_hull_meV_per_atom": 15, "magnetic_order": "none"}, "notes_on_the_results": {"notes": ["Every transition is moved up by 1.26 eV, which makes the least direct gap 6.41 eV, as in HSE06. The band gap in HSE06 is 6.27 eV, and without phonons nothing is absorbed between the two.", "The transition across r²SCAN's least direct gap, at a point near k = (0.38, 0, −0.5), is forbidden or nearly so: its Kane energy 2|p|²/m is under 0.01 eV. The first transition at that point whose mean Kane energy is 1 eV or more lies 1.44 eV higher.", "Direct absorption that is under 1 per μm, but can still matter in a thick piece, begins at the least direct gap of 6.41 eV.", "Some polarisation reaches 1 per μm at 7.01 eV, and at 7.85 eV all of them do, a spread of 0.83 eV. The first polarisation lies perpendicular to the bc plane and the last at 23° from c, 68° apart. In between, the strongest absorption falls back to 1.6 per μm, at 7.32 eV.", "Up to 13 eV, the mean ε₂, smoothed by 0.1 eV, has peaks of 4.3 at 9.1 eV and 2.2 at 12.5 eV.", "The remaining notes are on the crystal's structure and ground state.", "The crystal's relaxation began in space group P2_1 with 10 atoms in the primitive cell, and ended within 0.03 Å of the higher symmetry of space group P2_1/m.", "The crystal lies 15 meV per atom above another structure of this formula, a measured one (COD 9013804) in space group Pnma."]}, "run_times": {"this_property": ["HSE06 single point with band energies (10 atoms, 36 k-points, bands at 5 k-points): 6 s on 16 vCPUs (AMD EPYC).", "r²SCAN single point with independent-particle optics (10 atoms, 120 k-points, 60-point k-mesh for the optics, 75 bands, k·p interpolation between the k-points): 30 s on 4 vCPUs (AMD EPYC).", "r²SCAN single point with independent-particle optics (10 atoms, 120 k-points, 1 k-point for the optics, 31 empty bands): 14 s on 4 vCPUs (AMD EPYC).", "Together these used 4.5 vCPU-minutes."]}}